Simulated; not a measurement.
{"formula": "Lu4Zr3O12", "space_group": "P-1", "property": "refractive index and optical absorption", "method": {"name": "r²SCAN by independent particles, moved to HSE06's gap, without excitons, local fields, phonons or spin–orbit coupling", "program": "dft", "known_error": "In our tests on 54 crystals with direct gaps over 1.2 eV, it missed the refractive index measured below the gap by 3% on average, while Abbe numbers were about a quarter too high, and absorption near the edge was often only half the measured."}, "notes": ["r²SCAN puts lutetium's filled 4f level too high, so it may form the valence top here or mix into it, where a real crystal's doesn't.", "Coordinates of k are in the reciprocal axes of the conventional cell.", "The remaining notes are on the crystal's structure and ground state.", "The gap in r²SCAN is typically 20 to 30% too narrow, by our tests."], "structure": {"cell": {"a": 6.292, "b": 6.35, "c": 12.623, "alpha": 99.37, "beta": 99.32, "gamma": 99.41}, "sites": [["Lu", "2i", 0.1103, 0.1357, 0.403], ["Lu", "2i", 0.1888, 0.3908, 0.6817], ["Lu", "2i", 0.2001, 0.389, 0.1814], ["Lu", "2i", 0.3588, 0.6901, 0.9466], ["Zr", "2i", 0.1087, 0.1436, 0.9059], ["Zr", "2i", 0.3545, 0.6778, 0.4462], ["Zr", "2i", 0.4931, 0.9944, 0.7481], ["O", "2i", 0.0695, 0.8297, 0.9623], ["O", "2i", 0.0717, 0.4174, 0.8415], ["O", "2i", 0.0868, 0.8198, 0.4624], ["O", "2i", 0.0883, 0.4303, 0.3417], ["O", "2i", 0.179, 0.058, 0.7141], ["O", "2i", 0.1817, 0.0413, 0.2044], ["O", "2i", 0.3154, 0.4108, 0.0318], ["O", "2i", 0.3257, 0.425, 0.5353], ["O", "2i", 0.4214, 0.6909, 0.2897], ["O", "2i", 0.4245, 0.6806, 0.7787], ["O", "2i", 0.4281, 0.0808, 0.9075], ["O", "2i", 0.4613, 0.1023, 0.4114]], "relaxed_in": "r²SCAN", "starting_structure": "a calculated one from the Materials Project"}, "values": {"refractive_index_at_long_wavelengths": 2.01, "electronic_permittivity": 4.04, "refractive_index_at_589_nm": 2.04, "refractive_index_at_589_nm_by_polarisation": {"at 53° from b": 2.02, "at 35° from a": 2.05, "at 37° from b": 2.06}, "birefringence_at_long_wavelengths": 0.037, "birefringence_at_589_nm": 0.04, "abbe_number": 46, "onset_of_direct_absorption_at_1_per_μm_eV": 5.94, "onset_above_band_gap_eV": 0.04, "onset_of_direct_absorption_at_10_per_μm_eV": 6.35, "direct_absorption_at_589_nm_per_μm": 0, "efficiency_of_an_ideal_solar_cell_0.5_μm_thick_by_direct_absorption_percent": 0.0}, "ground_state": {"method": "r²SCAN", "program": "dft", "energy_above_hull_meV_per_atom": 0, "magnetic_order": "none"}, "notes_on_the_results": {"notes": ["Every transition is moved up by 1.30 eV, which makes the least direct gap 5.91 eV, as in HSE06. That is also its band gap, to within 0.02 eV.", "The transition across r²SCAN's least direct gap, at a point near k = (0.18, 0.05, 0.15), is weak: its Kane energy 2|p|²/m is 0.05 eV, as a mean over polarisations. The first transition at that point whose mean Kane energy is 1 eV or more lies 1.16 eV higher.", "Some polarisation reaches 1 per μm at 5.91 eV, and at 6.01 eV all of them do, a spread of 0.10 eV. The first polarisation lies at 35° from c and the last at 54° from b, 86° apart.", "Up to 13 eV, the mean ε₂, smoothed by 0.1 eV, has a peak of 6.0 at 10.2 eV.", "The onsets share the error of HSE06's gap. In our tests on crystals other than halides to which it gave 4 to 6 eV, HSE06 missed 14 measured band gaps by 0.4 eV on average, nearly always too narrow, and 28 edges of absorption by as much, either way."]}, "run_times": {"this_property": ["HSE06 single point with band energies (38 atoms, 18 k-points, bands at 10 k-points): 95 s on 16 vCPUs (AMD EPYC).", "r²SCAN single point with independent-particle optics (38 atoms, 40 k-points, 20-point k-mesh for the optics, 385 bands, k·p interpolation between the k-points): 2.0 min on 16 vCPUs (AMD EPYC).", "r²SCAN single point with independent-particle optics (38 atoms, 40 k-points, 1 k-point for the optics, 139 empty bands): 44 s on 16 vCPUs (AMD EPYC).", "Together these used 69 vCPU-minutes."]}}